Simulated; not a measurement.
{"formula": "ZnIn2SnAs4", "space_group": "I-42m", "property": "dielectric response", "method": {"name": "r²SCAN perturbation theory for the field, and r²SCAN+rVV10 finite displacements for the vibrations, at 0 K", "program": "dft", "known_error": "In our tests against measurements, in r²SCAN, electronic permittivities were typically 5% off (81 crystals)."}, "notes": ["The remaining notes are on the crystal's structure and ground state.", "The ground state's two gaps alone don't show whether spin–orbit coupling has inverted the bands.", "With spin–orbit coupling a gap in r²SCAN+rVV10 is usually too narrow, unless the bands are inverted, so it needn't be nearer the real one than the gap without."], "caution": "Some of these results are doubtful; see the notes after them.", "structure": {"cell": {"a": 5.958, "c": 11.958}, "sites": [["Zn", "2a", 0, 0, 0], ["In", "4d", 0, 0.5, 0.25], ["Sn", "2b", 0, 0, 0.5], ["As", "8i", 0.2389, 0.2389, 0.1193]], "relaxed_in": "r²SCAN+rVV10", "starting_structure": "a calculated one from the Materials Project"}, "values": {"static_permittivity": null, "electronic_permittivity": null, "ionic_permittivity": null, "refractive_index": null, "principal_refractive_indices": null, "birefringence": null, "reflectance_below_the_gap": null, "electronic_polarisability_Å3_per_formula_unit": null, "static_permittivity_tensor": null, "electronic_permittivity_tensor": null, "born_charges_e": null, "infrared_active_frequencies_cm-1": null, "permittivity_that_each_adds": null, "other_optical_frequencies_cm-1": null, "highest_polar_longitudinal_frequency_cm-1": null}, "ground_state": {"method": "r²SCAN+rVV10", "program": "dft", "energy_above_hull_meV_per_atom": 6, "magnetic_order": "none"}, "notes_on_the_results": {"notes": ["The numbers that follow are only as calculated, and are too unsure to count as results. In r²SCAN+rVV10 the least direct gap is only 0.21 eV, which is too small for us to rely on the response to a field. The response to a field didn't converge with the k-points. The DFT code puts the error of ε∞ at 2.6.", "Electronic permittivity ε∞, with the ions held: 13.60 in the plane of a and b and 13.48 along c, with a mean of 13.56. Well below the gap and above the vibrations, the mean gives a refractive index of 3.682, and the birefringence is 0.017, with the lower index for a field along c. The least direct gap is only 0.21 eV in r²SCAN, whose gaps are usually too narrow, so the electronic permittivity and the figures that follow from it may be too large. In our tests r²SCAN's ε∞ was 7% above measurement in GaAs, but 29% in Cu₂O, whose band edge has d states.", "Born charges in e, as means over directions: Zn +2.00, In +2.52, Sn +2.42, As −2.37.", "Static permittivity, with the ions free and the cell held: 16.2 in the plane of a and b and 16.0 along c, with a mean of 16.1. Of the 2.54 that the ions add to the mean permittivity, 0.99 comes from the vibration at 224 cm⁻¹ (kinetic energy 59% As and 32% Sn), 0.66 from that at 223 cm⁻¹ (61% As, 22% Sn and 13% In) and 0.53 from that at 218 cm⁻¹ (67% As and 33% In). The polar vibrations' mean frequency, weighted by what each adds and taken over inverse squares, is 220 cm⁻¹. That leaves out those under 158 cm⁻¹, which together add only 0.07.", "Optical vibrations at Γ, without the longitudinal shift, in cm⁻¹: 56* (×2), 67, 79*, 83* (×2), 158* (×2), 181*, 182, 187, 202, 218* (×2), 221* (×2), 223*, 224* (×2), 229*, 236. Those marked * are infrared-active. The lowest optical vibration's kinetic energy is 34% In, 34% As, 16% Zn and 16% Sn, and the highest one's 74% As and 26% In. With the field that a long polar wave brings, the highest frequency in any direction is 243 cm⁻¹, and that vibration's kinetic energy is 56% As, 19% Zn and 17% In.", "Spin–orbit coupling may invert the bands, and these values, which leave it out, could then be far off.", "The remaining notes are on the crystal's structure and ground state.", "In r²SCAN+rVV10, a gap as narrow as this crystal's is often half the real one, or less."]}, "run_times": {"this_property": ["r²SCAN+rVV10 finite-difference Γ-point phonons with their ground state (8 atoms, 200 k-points): 2.3 min on 16 vCPUs (AMD EPYC).", "r²SCAN DFPT permittivity and Born charges with their ground state, 2 runs (8 atoms): 49 min (200 k-points, 4,608-point non-uniform k-mesh for the field's response in a reduced basis) and 3.4 h (800 k-points) on 32 vCPUs (Intel Xeon).", "Together these used 135 vCPU-hours."]}}